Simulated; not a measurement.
{"formula": "MnTi4S8", "space_group": "P-3m1", "property": "magnetic ground state among collinear orders", "method": {"name": "r²SCAN+rVV10", "program": "dft", "known_error": "On metals of V to Ni other than oxides and halides in our tests, it told rightly whether a magnet has a net moment or is an antiferromagnet in 82 of 96, made strong magnets' net moments 14% too large on average, and gave moments to 13 of 22 that have no magnetic order. Its competing phases and elements may have used any of our builds. Put on one zero, their energies agreed within 0.13 meV per atom in nine of ten, but about one magnetic run in fifty ended in another state."}, "notes": ["The moments are spins alone, and a site's is that within a sphere whose radius is about 0.4 of its atom's shortest bond.", "A label such as Ti1 counts that element's sites, in the structure's order.", "Moments that are too large can reverse the polarisation's sign, as they do in iron.", "In our tests, without rVV10, r²SCAN made most magnetic metals' net moments too large, a few by over half. A weak moment can be several times too large, and even a large one may not be real.", "Without a U, r²SCAN+rVV10 can turn an insulating sulfide or selenide with moments into a metal, as r²SCAN did GaV₄S₈ in our tests, though most such metals had no gap in HSE06 either."], "caution": "Some of these results are doubtful; see the notes after them.", "structure": {"cell": {"a": 3.449, "c": 23.124}, "sites": [["Mn", "1a", 0, 0, 0], ["Ti", "2c", 0, 0, 0.1327], ["Ti", "2c", 0, 0, 0.3768], ["S", "2d", "1/3", "2/3", 0.0654], ["S", "2d", "1/3", "2/3", 0.3164], ["S", "2d", "1/3", "2/3", 0.5632], ["S", "2d", "1/3", "2/3", 0.8099]], "relaxed_in": "r²SCAN+rVV10", "starting_structure": "a calculated one from the Materials Project"}, "values": {"magnetic_order": "ferrimagnetic", "kind_of_order_is_decided_in_this_method": false, "net_moment_μB_per_formula_unit": 3.08, "magnetisation_T": 0.15, "site_moments_μB": {"Mn": 3.99, "Ti1": -0.49, "S1": 0.07}, "spin_polarisation_at_fermi_level_percent": -62, "list_of_orders": [{"order": "parallel spins on Mn with Ti1 opposed", "energy_meV_per_magnetic_atom": 0}, {"order": "spins opposed in none of the Mn–Mn pairs at 3.45 Å, none at 5.97 Å and all at 23.12 Å", "energy_meV_per_magnetic_atom": 0.1}, {"order": "spins opposed in 1/3 of the Mn–Mn pairs at 3.45 Å, 2/3 at 5.97 Å and none at 23.12 Å", "energy_meV_per_magnetic_atom": 52}, {"order": "spins opposed in 2/3 of the Mn–Mn pairs at 3.45 Å, 2/3 at 5.97 Å and all at 23.12 Å (0.3 μB on only half of the Ti)", "energy_meV_per_magnetic_atom": 95}]}, "ground_state": {"method": "r²SCAN+rVV10", "program": "dft", "energy_above_hull_meV_per_atom": 73}, "notes_on_the_results": {"notes": ["By their coarse meshes of k-points, the list's energies can be several meV off.", "The polarisation is averaged over about 0.1 eV, and is negative since it favours the minority spin.", "The crystal lies 73 meV per atom above another structure of this formula, one built by analogy with a form of FeTi₄S₈, in space group C2/m.", "The magnetic order is undecided, since the lowest states are too close to rank with confidence. One of them has opposed spins and no net moment, and the values are for another.", "This is the lowest state found from 11 collinear starts. The list's distances and energies, per Mn, are from rougher runs with fewer k-points, on the structure relaxed from parallel spins. With the full k-points, and relaxed only where that promised a gain, the best other state whose large spins aren't parallel lies 0.1 meV per Mn higher. The list leaves out further states, from +95 up.", "It isn't a half-metal: the majority spin has a gap of 0.29 eV, but the Fermi level lies 0.09 eV above it."]}}